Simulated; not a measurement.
{"formula": "SrTiV2O8", "space_group": "C2/m", "property": "Seebeck coefficient against doping and temperature", "of": {"carriers": "electrons"}, "method": {"name": "Boltzmann equation at a constant relaxation time, on HSE06's bands with spin–orbit coupling, as our own script fitted them to its levels and r²SCAN's", "program": "The DFT code and BoltzTraP2 26.3.1", "known_error": "In our only tests with gaps over 1 eV in r²SCAN, on three oxides and TiCoSb, whose gaps reach 2.2 eV, it fell short of all 14 measured coefficients, typically by a third."}, "notes": ["BoltzTraP2 interpolated the bands from 205 k-points that symmetry leaves distinct, and misses further points near the edges by about 1 meV.", "Each mass is that of one parabolic band with as many electrons and the same conductivity or Seebeck coefficient.", "While one sign of carrier conducts, the coefficient depends on how the relaxation time changes with energy, and not on its length. The second set of values has scattering in proportion to the density of states, which in doped crystals missed measurements by more, nearly always falling short, and sometimes had the wrong sign.", "The highest power factor is sought among the dopings of 10¹⁷ to 10²¹ per cm³ that give the coefficient the carriers' own sign, and leave the Fermi level within 0.5 eV of the gap.", "Doping only moves the Fermi level in the static crystal's bands, which is crude at 10²¹ per cm³. Phonon drag and polarons are left out, and whether the crystal can be so doped or so heated isn't calculated.", "The remaining notes are on the crystal's structure and ground state.", "In our tests on thirteen oxides of pentavalent V, the gap in r²SCAN was from 13% narrower than the measured one to 30% wider, and more often wider."], "caution": "Some of these results are doubtful; see the notes after them.", "structure": {"cell": {"a": 8.569, "b": 5.608, "c": 7.175, "beta": 91.98}, "sites": [["Sr", "2a", 0, 0, 0], ["Ti", "2c", 0, 0, 0.5], ["V", "4i", 0.367, 0, 0.7182], ["O", "4i", 0.2213, 0, 0.5523], ["O", "4i", 0.2962, 0, 0.9287], ["O", "8j", 0.022, 0.2403, 0.3037]], "relaxed_in": "r²SCAN", "starting_structure": "a calculated one, made by putting other elements into a structure from the Materials Project or the Crystallography Open Database and relaxing it with the learned potential PET-OMat"}, "values": {"net_doping_per_cm3": [1e+18, 1e+19, 1e+20, 1e+21], "seebeck_coefficient_microvolt_per_K": {"300 K": [-551, -355, -171, -34], "600 K": [-635, -437, -242, -68], "900 K": [-678, -480, -283, -100]}, "seebeck_coefficient_with_scattering_by_density_of_states_microvolt_per_K": {"300 K": [-491, -296, -127, -24], "600 K": [-592, -395, -206, -41], "900 K": [-640, -442, -247, -60]}, "seebeck_coefficient_by_axis_microvolt_per_K": {"best conducting": {"300 K": [-554, -358, -174, -34], "600 K": [-636, -438, -243, -63], "900 K": [-675, -477, -280, -90]}, "second": {"300 K": [-554, -358, -174, -37], "600 K": [-639, -441, -246, -78], "900 K": [-687, -489, -292, -116]}, "third": {"300 K": [-504, -306, -115, -1], "600 K": [-569, -371, -174, -25], "900 K": [-615, -417, -221, -66]}}, "conductivity_over_relaxation_time_1e18_per_ohm_m_s": {"300 K": [0.024, 0.24, 2.3, 19], "600 K": [0.021, 0.21, 2.1, 17], "900 K": [0.019, 0.19, 1.8, 15]}, "conductivity_over_relaxation_time_by_axis_1e18_per_ohm_m_s": {"best conducting": {"300 K": [0.042, 0.42, 4.1, 35], "600 K": [0.039, 0.39, 3.8, 31], "900 K": [0.034, 0.34, 3.3, 26]}, "second": {"300 K": [0.025, 0.25, 2.4, 21], "600 K": [0.023, 0.23, 2.3, 20], "900 K": [0.021, 0.21, 2.1, 17]}, "third": {"300 K": [0.0043, 0.042, 0.33, 0.7], "600 K": [0.0024, 0.024, 0.21, 0.69], "900 K": [0.0016, 0.015, 0.14, 0.64]}}, "fermi_level_above_the_conduction_band_bottom_eV": {"300 K": [-0.1, -0.04, 0.04, 0.22], "600 K": [-0.26, -0.14, -0.01, 0.21], "900 K": [-0.44, -0.26, -0.07, 0.18]}, "conductivity_mass_in_electron_masses": {"300 K": [1.2, 1.2, 1.2, 1.5], "600 K": [1.3, 1.3, 1.3, 1.6], "900 K": [1.5, 1.5, 1.5, 1.9]}, "seebeck_mass_in_electron_masses": {"300 K": [1.6, 1.6, 1.6, 1.1], "600 K": [1.5, 1.5, 1.5, 1.2], "900 K": [1.4, 1.4, 1.4, 1.2]}, "highest_power_factor_over_relaxation_time_1e10_W_per_m_K2_s": {"300 K": 6.9, "600 K": 14, "900 K": 19}, "doping_at_that_power_factor_per_cm3": {"300 K": 2e+20, "600 K": 3e+20, "900 K": 4e+20}, "seebeck_coefficient_at_that_power_factor_microvolt_per_K": {"300 K": -142, "600 K": -165, "900 K": -175}, "gap_of_these_bands_eV": 3.82}, "ground_state": {"method": "r²SCAN", "program": "dft", "energy_above_hull_meV_per_atom": 5, "magnetic_order": "none"}, "notes_on_the_results": {"notes": ["The bands are r²SCAN's, corrected by a fit to HSE06's own levels at 48 k-points. Near the edges the fit misses a point that is left out of it by about 1 meV, on average.", "The bands have a gap of 3.82 eV, against a gap of 2.72 eV in r²SCAN with spin–orbit coupling.", "Within 0.3 eV of their bottom, the conduction bands have minima at Γ (one valley).", "The values without an axis are for grains of all orientations side by side. In so low a symmetry the axes are the conductivity's principal ones, which are found anew at each doping and temperature. It can conduct under 5% as well along the third as it does at best, so the coefficient there is of little use.", "The remaining notes are on the crystal's structure and ground state.", "The crystal lies 5 meV per atom above another structure of this formula, one built by analogy with a form of SrTiP₂O₈, in space group C2/c."]}, "run_times": {"this_property": ["r²SCAN+SOC single point with band energies, 5 runs (12 atoms, 64 k-points): from 10 s (bands at 13 k-points) to 28 s (bands at 122 k-points) on 16 vCPUs (AMD EPYC), summing to 79 s.", "Gaussian-process model of a hybrid's correction to the bands, 3 runs: 1 to 2 s each on 4 vCPUs (AMD EPYC), summing to 5 s.", "HSE06+SOC single point with band energies, 2 runs (12 atoms, 24 k-points, light settings): 68 s (bands at 16 k-points) and 83 s (bands at 21 k-points) on 16 vCPUs (AMD EPYC).", "BoltzTraP2, band interpolation and Boltzmann transport (12 atoms, 11 bands, 205 irreducible k-points): 7 s on 4 vCPUs (AMD EPYC).", "BoltzTraP2, band interpolation and search for valleys (12 atoms, 11 bands, 205 irreducible k-points): 2 s on 4 vCPUs (AMD EPYC).", "Together these used 62 vCPU-minutes."]}}